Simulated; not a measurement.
{"series": "Scattering at Zr3Al(111), with about 8 annealed adsorbed atoms on each nm²", "what_changes": "the element", "about": "These values are gathered from the members' own records, and the series may have further members that aren't given here. A pair of members is compared in the methods that have both. The methods disagree on it if two put it in opposite orders, each by more than any stated margin, and it's otherwise too close to tell if one is within that margin. Signs are counted likewise. A percentage is null where the mean size is within the margin. Agreement between methods doesn't show that they're right.", "quantities": [{"quantity": "drift_lost", "methods_and_checks": ["Plane-wave PAW DFT in the DFT code gave the probabilities with which the face reflects each Bloch state at the Fermi level of a half-infinite crystal into each other one. Boltzmann's equation then gave what that costs a current along the face, with the crystal's own band velocities and one mean free path for all states. Nothing is fitted. Structures were relaxed in r²SCAN (with rVV10 under a sheet), in cells about 1 nm wide, but for steps and ordered layers. A learned potential first relaxed any defects and roughness, and annealed or melted any cover that was laid at random, which may have ordered. All methods share those structures. Faces and their endings were chosen by their geometry, and not by their energies. drift_lost is 0 for a face that keeps every electron's velocity along it, and 1 for a diffuse one, and it passes 1 where electrons are turned back. One minus it is the specularity that gives a thick film the same resistivity under Fuchs' boundary condition on this crystal's own Fermi surface. That isn't the one that the free-electron formula would fit, nor the share that keeps its wavevector. The added resistivity times the thickness is for one such face on a film that is much thicker than the mean free path, and doesn't depend on that path. Both are means over the current's directions in the face, unless one is named. A point defect's cross-section is the rise in drift_lost over the flat bare face's, times the area for each defect. The atoms are frozen. Left out are roughness on scales beyond the cell, any conduction by surface states or by a covering layer itself, collisions while an electron lingers at the face, and a thin film's own quantised bands. This method missed its lab check. The main method differed from 14 measured rises in resistivity of thin single-crystal films, of 6 elemental metals, by a factor of 1.8 on average (all too low), with a guessed roughness or cover and the other face diffuse. In the one magnet it was over fourfold too low. It differed from 12 measured effects of covering or roughening a face by a factor of 2.0 on average, and on differences between one metal's covers did hardly better than predicting none. Nearly all of those measurements are from one laboratory. No compound has a firm check. Earlier calculations of scattering at faces missed too. For adsorbates in eight small cells, a cutoff of 570 eV, a thicker slab and a denser self-consistent mesh each moved drift_lost by at most 1.5%, four times the summed k-points by at most 3% (but one bare face's by 7%), and a deeper and finer relaxation by at most 6%. Cells 1.5 times as wide moved it by at most 3% for four rough faces and by +13% for an oxidised one, and raised four lone adsorbates' cross-sections by 0 to 23%. A smearing of 0.2 eV can itself change a face's reflections. Quantum wave packets, in tight-binding models fitted to DFT, were run on wide unrelaxed films 4 to 10 nm thick, with a lifetime of 15 fs. Their rise over the bulk's resistivity was the following multiple of this model's for the same finite film: 1.07 to 1.4 for rough Cu(111) and Cu(100), 1.4 to 1.6 for rough Rh(111), 1.6 to 2.4 for rough Mo(100), 0.8 to 0.9 for flat Cu(111), 1.2 to 1.3 for flat Rh(111), and 1.6 to 1.9 for flat Mo(100). On flat Cu(100) they gave a rise of 2 to 4%, where this model gives under 0.5%."], "members": [{"member": "flat and bare"}, {"member": "about 8 O atoms on each nm², laid at random and annealed"}]}]}